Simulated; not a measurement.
{"formula": "Y4Ti3GeO14", "space_group": "R-3m", "property": "point defect", "of": {"defect": "O vacancy", "site": ["O", "18h", 0.132, 0.868, 0.4435]}, "method": {"name": "HSE06 supercell at one k-point, with the atoms held where r²SCAN left them after a search in PBEsol, and corrected for its size", "program": "VASP 6.6.1, with our DFT code for the band gap and the permittivities, and pydefect 0.10.1 for the correction", "known_error": "Seven anion vacancies' levels were 0.5 eV from measured ones on average."}, "notes": ["Charges from +2 to 0 were calculated, in a supercell of 88 atoms whose images lie 10.1 Å apart. There, at one mean-value k-point, away from Γ, VASP relaxed nine defect structures with PBEsol, and then, with r²SCAN, the best at each charge that the defect held. A relaxation stops, often at its first step in the second functional, once it is predicted to gain under 4 meV more in the first or 8 meV in the second, and that gain is counted. One that runs out of steps may have up to 50 meV left. The size correction (after Kumagai and Oba) uses a static permittivity of 42 to 103 by axis. Of three sites it is on the one that is lowest at a charge of +2, by 0.18 and 3.24 eV in PBEsol. Its other charges were started only there, and on another site its levels may differ.", "In such a compound of Ti, HSE06's gap may be too wide as well as too narrow, and the levels' depths err with it.", "The remaining notes are on the crystal's structure and ground state.", "In a wide-gap oxide of Ti, V, Nb, Ta, Mo or W, the gap in r²SCAN is typically 0 to 15% below the measured edge of absorption, by our tests."], "caution": "Some of these results are doubtful; see the notes after them.", "values": {"host_band_gap_eV": 4.49, "stable_charges": [2, 0], "further_charges_may_be_stable": true, "transition_levels": [{"charges": "+2/0", "above_valence_band_eV": 3.6, "below_conduction_band_eV": 0.89}]}, "structure": {"cell": {"a": 7.116, "c": 17.373}, "sites": [["Y", "3a", 0, 0, 0], ["Y", "9d", 0.5, 0, 0.5], ["Ti", "9e", 0.5, 0, 0], ["Ge", "3b", 0, 0, 0.5], ["O", "6c", 0, 0, 0.1255], ["O", "18h", 0.132, 0.868, 0.4435], ["O", "18h", 0.1362, 0.8638, 0.6949]], "relaxed_in": "r²SCAN", "starting_structure": "a guess, made by putting other elements into another crystal's structure, and relaxing or resizing it with learned potentials"}, "ground_state": {"method": "r²SCAN", "program": "our DFT code", "energy_above_hull_meV_per_atom": 6, "magnetic_order": "none"}, "notes_on_the_results": {"notes": ["VASP then ran HSE06 on four of the defect's structures and on the perfect cell, with the atoms held. Those are the states that were stable in r²SCAN or might become so, and the hybrid hasn't tested any other charge. The valence-band top is the perfect cell's highest level, moved by r²SCAN's step from its k-point to the true top, and the gap of 4.5 eV is HSE06's by our DFT code.", "As the Fermi level rises through the gap, the defect's charge goes from +2 to 0. (+2/0) lies 3.60 eV above the valence-band top and 0.89 eV below the conduction-band bottom. It takes more than one electron at once, but there the charge +1 lies 0.07 eV higher, so near that a negative U isn't shown. No negative state was found to be stable in the gap.", "Counting from the valence-band top, the study from r²SCAN's energies, in the same gap, has (+2/0) at 3.53 eV.", "At a charge of +2, its nearest Ge (at first 1.90 Å away) moves about 0.2 Å outwards, and its nearest Ti (at first 1.96 Å away) moves about 0.25 Å outwards. At a charge of 0, its nearest Ge (at first 1.90 Å away) moves about 0.25 Å inwards, and its nearest Ti (at first 1.96 Å away) moves about 0.1 Å outwards.", "No run was made at a negative charge, since the search stops where PBEsol shows no level of the defect's own for more electrons, so such a state isn't ruled out."]}, "run_times": {"this_property": ["Our DFT code, r²SCAN single point (22 atoms, 50 k-points): 5 s on 4 vCPUs (AMD EPYC).", "Our DFT code, HSE06 single point with band energies (22 atoms, 3×3×3 k-mesh, bands at 2 k-points): 47 s on 16 vCPUs (AMD EPYC).", "Our DFT code, r²SCAN single point with band energies (22 atoms, 4×4×4 k-mesh, bands at 4 k-points): 7 s on 4 vCPUs (AMD EPYC).", "Our DFT code, r²SCAN DFPT Γ-point phonons, permittivity and Born charges with their ground state (22 atoms, 50 k-points, further k-points of its own for the field's response): 40 s on 16 vCPUs (AMD EPYC).", "pydefect, finite-size charge corrections, 14 runs: 2 to 6 s each on 4 vCPUs, summing to 38 s.", "Its runs, timed or not, include those on the perfect crystal, and the semilocal search for the defect's structures."]}}